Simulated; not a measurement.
{"subject": "Diffusion of H along the Σ13 (510)[001] symmetric tilt boundary of W (bcc)", "series": ["Solutes and the host's own atoms diffusing along the Σ13 (510)[001] symmetric tilt boundary of W (bcc), in which the moving element changes", "Diffusion of H along grain boundaries of W (bcc), in which the boundary changes", "Diffusion of H along the Σ13 (510)[001] symmetric tilt boundary of metals, in which the host changes"], "method": "Plane-wave PAW r²SCAN, at a cutoff of 510 eV, with no spin–orbit coupling, zero-point energy, tunnelling or entropy. The periodic cell has 126 sites and one defect, 9.4 Å from its images. Its size is fixed, as are the atoms at its second boundary, 13.3 Å away. The perfect crystal's cell has 128 sites, and meshes that are about as dense. A learned potential proposed the defect's forms and the hops between them, some of several atoms at once, within about 4.5 Å of the boundary. An optimiser of ours then relaxed on r²SCAN's forces the forms that might be lowest, and the forms and saddles of the lowest routes, aiming at 0.03 eV/Å, on 6 k-points and with a Gaussian smearing of 0.25 eV. Those runs had no spin. Hops in which atoms pass from site to site in a ring round the cell were left out. Each relaxed hop was traced from end to end, in steps that move no atom by more than about 0.7 Å, so a short one may have no points but its ends and its top. No frequencies were calculated. Each energy is a single point on 30 k-points, with a search for lower electronic states, extrapolated from a smearing of 0.15 eV. There the program solves a few k-points and interpolates to the rest, and the search's trials take a coarser mesh. The other methods are such single points on r²SCAN's deciding structures, on 30 k-points, scaled to their own volume of W: PBEsol (480 eV, lengths × 0.9952) and RPBE (480 eV, lengths × 1.0091). Lengths, charges and moments are r²SCAN's. A route is a chain of hops that carries H on without end, at least partly along the named direction, and its migration barrier is its highest point over that defect's lowest form. Each activation energy counts from the lowest state in its own cell, so where the boundary binds the mover it can have a higher one than the crystal and still carry more. An activation energy adds the cost of forming that defect from the lowest state of H in the same cell, with the host's atoms taken from or given to the perfect crystal. H was made to travel only as an interstitial.", "known_errors": "In random cases without a gap, a second search, twice as hard and on another potential, changed the easiest direction's value by 0.03 eV on average (2% of the mean value), and by over 0.1 eV in 4 of 32, and the other direction's by 0.02 eV on average (1% of the mean value), and by over 0.1 eV in 3 of 32. In tests, mostly of metals' grain boundaries, a new search in a cell of about twice the area changed the easiest direction's value by 0.15 eV on average (8% of the mean value), and by over 0.1 eV in 7 of 12, and the other direction's by 0.13 eV on average (6% of the mean value), and by over 0.1 eV in 3 of 11. One ordered boundary or interface at 0 K isn't a real one, which is more disordered and has many routes.", "lab_check": "This sort missed its lab check, of activation energies in metals. Differences between guests in one metal were off by 0.41 eV, or 148% of their measured size. Differences between metals' self-diffusion were off by 0.50 eV, or 54% of their measured size. Most guests' measurements are of the triple product, which includes segregation, and were compared with the route's top over the guest in the perfect crystal. The median of three of our higher-energy boundaries stood for a polycrystal. Each was taken in its easiest direction, though a real polycrystal needs the harder ones too.", "clean_boundary": {"method": "r²SCAN", "crystal": "bcc", "sigma": 13, "disorientation_deg": 22.62, "energy_J_m2": 2.472, "excess_volume_A": 0.27, "work_of_separation_J_m2": 5.96, "roomiest_hole_radius_A": 2.35, "roomiest_hole_radius_in_the_bulk_A": 1.77, "repeat_in_coincidence_cells": 1, "found_by": "A search of 2,259 trials on interatomic potentials, ranked by the learned PET-MAD, varied the grains' slide, the boundary's number of atoms and its repeat, at the crystal's composition. r²SCAN relaxed the lowest candidates, and this is the lowest of those that ended soundly, or the simplest that ties with it."}, "in_the_perfect_crystal": [{"defect": "H on a site", "searched": {"PET-MAD": {"starts": 7, "forms": 2}, "r²SCAN": {"forms": 2}}, "forms": [{"form": "A", "H": {"neighbours_A": {"W": [1.87, 2.23, 2.26, 2.26, 2.28]}, "next_atom_beyond_those_A": 3.38, "Voronoi_volume_A3": 13.8, "from_the_nearest_W_site_A": 1.29, "Bader_charge_e": -0.4}, "over_the_lowest_form_eV": {"r²SCAN": 0.0}}], "lowest_form_over_the_lowest_state_of_H_here_eV": {"r²SCAN": 2.3, "PBEsol": 2.12, "RPBE": 2.0}}, {"defect": "H as an interstitial", "searched": {"PET-MAD": {"starts": 18, "forms": 1, "paths": 11}, "r²SCAN": {"forms": 1, "paths": 1}}, "forms": [{"form": "A", "H": {"neighbours_A": {"W": [1.83, 1.83, 1.84, 1.84]}, "next_atom_beyond_those_A": 2.86, "Voronoi_volume_A3": 8.8, "Bader_charge_e": -0.59}, "over_the_lowest_form_eV": {"r²SCAN": 0.0}}], "lowest_form_over_the_lowest_state_of_H_here_eV": {"r²SCAN": 0.0, "PBEsol": 0.0, "RPBE": 0.0}, "main_hops": [{"hop": 1, "between_forms": ["A", "A"], "atoms_that_move_A": [["H", 1.11]], "H_at_the_top": {"neighbours_A": {"W": [1.77, 1.77, 1.79]}, "next_atom_beyond_those_A": 2.31, "Voronoi_volume_A3": 8.9, "Bader_charge_e": -0.57}, "top_over_its_two_ends_eV": {"r²SCAN": [0.22, 0.22]}, "top_over_the_lowest_form_eV": {"r²SCAN": 0.22}}], "lowest_route_in_any_direction": {"hops_in_a_repeat": 4, "repeat_A": 3.17, "highest_hop": 1, "migration_barrier_eV": {"r²SCAN": 0.22, "PBEsol": 0.21, "RPBE": 0.2}}}], "at_the_boundary": [{"defect": "H on a site", "searched": {"PET-MAD": {"starts": 24, "forms": 12}, "r²SCAN": {"forms": 5}}, "forms": [{"form": "A", "H": {"height_A": 0.86, "neighbours_A": {"W": [1.94, 2.06, 2.06, 2.27]}, "next_atom_beyond_those_A": 3.37, "Voronoi_volume_A3": 14.7, "from_the_nearest_W_site_A": 1.5, "Bader_charge_e": -0.54}, "over_the_lowest_form_eV": {"r²SCAN": 0.0}}], "lowest_form_over_the_lowest_state_of_H_here_eV": {"r²SCAN": 1.51, "PBEsol": 1.57, "RPBE": 1.43}}, {"defect": "H as an interstitial", "searched": {"PET-MAD": {"starts": 101, "forms": 41, "paths": 319}, "r²SCAN": {"forms": 13, "paths": 13, "further_tops_looked_at": 13}}, "forms": [{"form": "A", "H": {"height_A": 0.28, "neighbours_A": {"W": [1.94, 1.94, 2.01]}, "next_atom_beyond_those_A": 2.57, "Voronoi_volume_A3": 11.4, "Bader_charge_e": -0.47}, "over_the_lowest_form_eV": {"r²SCAN": 0.0}}, {"form": "B", "H": {"height_A": 0.28, "neighbours_A": {"W": [1.94, 1.95, 2.01]}, "next_atom_beyond_those_A": 2.57, "Voronoi_volume_A3": 11.4, "Bader_charge_e": -0.47}, "over_the_lowest_form_eV": {"r²SCAN": 0.0}}, {"form": "C", "H": {"height_A": 0.0, "neighbours_A": {"W": [1.9, 1.93, 1.93]}, "next_atom_beyond_those_A": 2.54, "Voronoi_volume_A3": 11.7, "Bader_charge_e": -0.45}, "over_the_lowest_form_eV": {"r²SCAN": 0.12}}, {"form": "D", "H": {"height_A": 2.09, "neighbours_A": {"W": [1.85, 1.87, 1.88, 1.88]}, "next_atom_beyond_those_A": 2.64, "Voronoi_volume_A3": 8.9, "Bader_charge_e": -0.55}, "over_the_lowest_form_eV": {"r²SCAN": 1.03}}, {"form": "E", "H": {"height_A": 4.32, "neighbours_A": {"W": [1.83, 1.83, 1.83, 1.84]}, "next_atom_beyond_those_A": 2.82, "Voronoi_volume_A3": 8.9, "Bader_charge_e": -0.59}, "over_the_lowest_form_eV": {"r²SCAN": 1.12}}, {"form": "F", "H": {"height_A": 3.74, "neighbours_A": {"W": [1.83, 1.83, 1.83, 1.84]}, "next_atom_beyond_those_A": 2.71, "Voronoi_volume_A3": 8.7, "Bader_charge_e": -0.58}, "over_the_lowest_form_eV": {"r²SCAN": 1.19}}, {"form": "G", "H": {"height_A": 4.51, "neighbours_A": {"W": [1.82, 1.83, 1.83, 1.84]}, "next_atom_beyond_those_A": 2.8, "Voronoi_volume_A3": 8.7, "Bader_charge_e": -0.59}, "over_the_lowest_form_eV": {"r²SCAN": 1.21}}, {"form": "H", "H": {"height_A": 2.93, "neighbours_A": {"W": [1.8, 1.81, 1.82, 1.84]}, "next_atom_beyond_those_A": 2.71, "Voronoi_volume_A3": 8.7, "Bader_charge_e": -0.58}, "over_the_lowest_form_eV": {"r²SCAN": 1.24}}], "lowest_form_over_the_lowest_state_of_H_here_eV": {"r²SCAN": 0.0, "PBEsol": 0.0, "RPBE": 0.0}, "main_hops": [{"hop": 1, "between_forms": ["A", "C"], "atoms_that_move_A": [["H", 1.19]], "H_at_the_top": {"height_A": 0.24, "neighbours_A": {"W": [1.91, 1.95, 2.2, 2.21]}, "next_atom_beyond_those_A": 2.68, "Voronoi_volume_A3": 11.4, "Bader_charge_e": -0.43}, "top_over_its_two_ends_eV": {"r²SCAN": [0.14, 0.02]}, "top_over_the_lowest_form_eV": {"r²SCAN": 0.14}}, {"hop": 2, "between_forms": ["C", "C"], "atoms_that_move_A": [["H", 1.34]], "H_at_the_top": {"height_A": 0.0, "neighbours_A": {"W": [1.83, 1.83, 1.85]}, "next_atom_beyond_those_A": 2.86, "Voronoi_volume_A3": 12.4, "Bader_charge_e": -0.5}, "top_over_its_two_ends_eV": {"r²SCAN": [0.08, 0.08]}, "top_over_the_lowest_form_eV": {"r²SCAN": 0.2}}, {"hop": 3, "between_forms": ["F", "H"], "atoms_that_move_A": [["H", 0.95]], "H_at_the_top": {"height_A": 3.29, "neighbours_A": {"W": [1.77, 1.77, 1.8, 2.2, 2.26]}, "next_atom_beyond_those_A": 2.91, "Voronoi_volume_A3": 8.7, "Bader_charge_e": -0.57}, "top_over_its_two_ends_eV": {"r²SCAN": [0.15, 0.1]}, "top_over_the_lowest_form_eV": {"r²SCAN": 1.33}}, {"hop": 4, "between_forms": ["G", "F"], "atoms_that_move_A": [["H", 1.07]], "H_at_the_top": {"height_A": 4.17, "neighbours_A": {"W": [1.77, 1.77, 1.8]}, "next_atom_beyond_those_A": 2.27, "Voronoi_volume_A3": 8.7, "Bader_charge_e": -0.57}, "top_over_its_two_ends_eV": {"r²SCAN": [0.18, 0.2]}, "top_over_the_lowest_form_eV": {"r²SCAN": 1.38}}, {"hop": 5, "between_forms": ["E", "G"], "atoms_that_move_A": [["H", 1.19]], "H_at_the_top": {"height_A": 4.42, "neighbours_A": {"W": [1.75, 1.76, 1.77]}, "next_atom_beyond_those_A": 2.3, "Voronoi_volume_A3": 8.9, "Bader_charge_e": -0.58}, "top_over_its_two_ends_eV": {"r²SCAN": [0.3, 0.21]}, "top_over_the_lowest_form_eV": {"r²SCAN": 1.42}}, {"hop": 6, "between_forms": ["D", "H"], "atoms_that_move_A": [["H", 1.27]], "H_at_the_top": {"height_A": 2.61, "neighbours_A": {"W": [1.75, 1.76, 1.78]}, "next_atom_beyond_those_A": 2.28, "Voronoi_volume_A3": 8.8, "Bader_charge_e": -0.56}, "top_over_its_two_ends_eV": {"r²SCAN": [0.4, 0.2]}, "top_over_the_lowest_form_eV": {"r²SCAN": 1.43}}], "lowest_route_along_[001]": {"hops_in_a_repeat": 3, "repeat_A": {"[001]": 3.17, "[1-50]": 0.0}, "highest_hop": 2, "migration_barrier_eV": {"r²SCAN": 0.2, "PBEsol": 0.29, "RPBE": 0.21}}, "lowest_route_along_[1-50]": {"hops_in_a_repeat": 11, "repeat_A": {"[001]": 4.76, "[1-50]": 8.08}, "highest_hop": 6, "migration_barrier_eV": {"r²SCAN": 1.43, "PBEsol": 1.45, "RPBE": 1.35}}}], "result": {"in the perfect crystal": {"carried_in_r²SCAN_by": "H as an interstitial", "activation_energy_eV": {"r²SCAN": 0.22, "PBEsol": 0.21, "RPBE": 0.2}}, "along [001]": {"carried_in_r²SCAN_by": "H as an interstitial", "activation_energy_eV": {"r²SCAN": 0.2, "PBEsol": 0.29, "RPBE": 0.21}}, "along [1-50]": {"carried_in_r²SCAN_by": "H as an interstitial", "activation_energy_eV": {"r²SCAN": 1.43, "PBEsol": 1.45, "RPBE": 1.35}}, "segregation_energy_eV_negative_if_bound": {"r²SCAN": -1.24, "PBEsol": -1.28, "RPBE": -1.19}, "easiest_top_over_the_lowest_state_in_the_perfect_crystal_eV": {"r²SCAN": -1.04, "PBEsol": -0.99, "RPBE": -0.98}, "easiest_direction_less_the_perfect_crystal_eV": {"r²SCAN": -0.02, "PBEsol": 0.09, "RPBE": 0.01}, "agreement": "In PBEsol the activation energy is higher along the boundary. In r²SCAN and RPBE the difference is within 0.05 eV of zero. They span 0.11 eV, or 122% of the largest.", "with_the_segregation_energy_counted": {"about": "That difference plus the segregation energy is the change in the activation energy of the flux of H, while it's dilute and in equilibrium with the perfect crystal. A strongly bound one soon fills its sites, and then gains less.", "easiest_direction_less_the_perfect_crystal_eV": {"r²SCAN": -1.26, "PBEsol": -1.19, "RPBE": -1.18}, "agreement": "The methods agree on the sign. In r²SCAN, PBEsol and RPBE that flux has a lower activation energy along the boundary. They span 0.08 eV, or 6% of the largest."}, "log10_rates": {"about": "The common logarithm of (kT/h) exp(−E/kT), per second, with that activation energy as E. The prefactor is assumed, and entropies and correlation are left out, so it may be off by a few powers of ten.", "at_100_C": {"easiest direction": {"r²SCAN": 10.2, "PBEsol": 9.0, "RPBE": 10.1, "spread": 1.2}, "perfect crystal": {"r²SCAN": 9.9, "PBEsol": 10.1, "RPBE": 10.2, "spread": 0.3}}, "at_400_C": {"easiest direction": {"r²SCAN": 11.6, "PBEsol": 11.0, "RPBE": 11.6, "spread": 0.6}, "perfect crystal": {"r²SCAN": 11.5, "PBEsol": 11.6, "RPBE": 11.6, "spread": 0.1}}}}, "structures": {"of": "H as an interstitial, at the boundary, relaxed in r²SCAN", "cell_A": [[4.7535, 8.0794, 0.0], [-4.7535, 8.0794, 0.0], [0.0, 0.0, 26.6364]], "boundary_at_z_A": 13.32, "symbols": "W W W W W W W W W W W W W W W W W W W W W W W W W W W W W W W W W W W W W W W W W W W W W W W W W W W W W W W W W W W W W W W W W W W W W W W W W W W W W W W W W W W W W W W W W W W W W W W W W W W W W W W W W W W W W W W W W W W W W W W W W W W W W W H", "lowest_form_A": [[2.38, 2.79, 0.0], [-0.79, 6.0, 0.0], [0.79, 7.83, 1.28], [0.79, 4.61, 1.63], [0.79, 4.61, 25.01], [0.79, 7.83, 25.35], [0.79, 10.87, 0.0], [-2.38, 14.08, 0.0], [-0.79, 15.91, 1.28], [-0.79, 12.69, 1.63], [-0.79, 12.69, 25.01], [-0.79, 15.91, 25.35], [3.96, 10.87, 0.0], [0.79, 14.08, 0.0], [2.38, 15.91, 1.28], [2.38, 12.69, 1.63], [2.38, 12.69, 25.01], [2.38, 15.91, 25.35], [0.79, 1.62, 2.25], [-0.79, 6.51, 3.0], [2.38, 3.42, 3.51], [2.38, 0.33, 4.21], [0.79, 5.27, 4.79], [0.79, 2.18, 5.39], [-0.79, 7.14, 6.04], [-0.79, 4.04, 6.66], [2.38, 0.93, 7.27], [0.79, 5.9, 7.91], [0.79, 2.8, 8.52], [-0.8, 7.75, 9.1], [-0.8, 4.66, 9.81], [2.38, 1.57, 10.31], [0.79, 6.46, 11.04], [0.79, 3.46, 11.67], [0.79, 0.25, 12.04], [-0.81, 5.32, 13.32], [2.38, 2.09, 13.32], [0.8, 0.25, 14.6], [0.8, 3.48, 14.95], [0.8, 6.47, 15.61], [2.38, 1.57, 16.32], [-0.79, 4.66, 16.83], [-0.79, 7.75, 17.54], [0.79, 2.81, 18.12], [0.8, 5.9, 18.72], [2.38, 0.94, 19.37], [-0.79, 4.04, 19.98], [-0.79, 7.14, 20.6], [0.79, 2.18, 21.24], [0.79, 5.27, 21.84], [2.38, 0.33, 22.43], [2.38, 3.42, 23.13], [-0.79, 6.51, 23.64], [0.79, 1.62, 24.39], [-0.79, 9.7, 2.25], [-2.38, 14.59, 3.0], [0.79, 11.5, 3.51], [0.79, 8.41, 4.21], [-0.79, 13.35, 4.79], [-0.79, 10.26, 5.39], [-2.38, 15.22, 6.04], [-2.38, 12.12, 6.66], [0.79, 9.01, 7.27], [-0.79, 13.97, 7.92], [-0.79, 10.88, 8.52], [-2.38, 15.82, 9.1], [-2.38, 12.74, 9.81], [0.79, 9.65, 10.31], [-0.79, 14.54, 11.06], [-0.79, 11.54, 11.69], [-0.81, 8.34, 12.03], [-2.36, 13.4, 13.32], [0.79, 10.15, 13.32], [-0.79, 8.33, 14.61], [-0.79, 11.54, 14.96], [-0.79, 14.53, 15.57], [0.8, 9.65, 16.33], [-2.37, 12.74, 16.83], [-2.37, 15.83, 17.54], [-0.79, 10.89, 18.12], [-0.79, 13.97, 18.72], [0.8, 9.01, 19.37], [-2.38, 12.12, 19.98], [-2.38, 15.22, 20.6], [-0.79, 10.26, 21.24], [-0.79, 13.35, 21.84], [0.79, 8.41, 22.43], [0.79, 11.5, 23.13], [-2.38, 14.59, 23.64], [-0.79, 9.7, 24.39], [2.38, 9.7, 2.25], [0.79, 14.59, 3.0], [3.96, 11.5, 3.51], [3.96, 8.41, 4.21], [2.38, 13.35, 4.79], [2.38, 10.26, 5.39], [0.79, 15.22, 6.04], [0.79, 12.12, 6.66], [3.96, 9.01, 7.27], [2.38, 13.97, 7.92], [2.38, 10.88, 8.52], [0.79, 15.82, 9.1], [0.79, 12.74, 9.81], [3.96, 9.65, 10.31], [2.37, 14.54, 11.06], [2.38, 11.54, 11.69], [2.38, 8.34, 12.03], [0.79, 13.37, 13.32], [3.96, 10.17, 13.32], [2.38, 8.33, 14.61], [2.38, 11.54, 14.96], [2.38, 14.54, 15.57], [3.96, 9.65, 16.32], [0.8, 12.74, 16.83], [0.8, 15.82, 17.53], [2.38, 10.89, 18.12], [2.38, 13.97, 18.72], [3.96, 9.01, 19.37], [0.79, 12.12, 19.98], [0.79, 15.22, 20.59], [2.38, 10.26, 21.24], [2.38, 13.35, 21.84], [3.96, 8.41, 22.43], [3.96, 11.5, 23.13], [0.79, 14.59, 23.64], [2.38, 9.7, 24.39], [0.79, 6.37, 13.04]], "top_of_the_easiest_route_A": [[2.38, 2.79, 0.0], [-0.79, 6.0, 0.0], [0.79, 7.83, 1.28], [0.79, 4.61, 1.63], [0.79, 4.61, 25.01], [0.79, 7.83, 25.35], [0.79, 10.87, 0.0], [-2.38, 14.08, 0.0], [-0.79, 15.91, 1.28], [-0.79, 12.69, 1.63], [-0.79, 12.69, 25.01], [-0.79, 15.91, 25.35], [3.96, 10.87, 0.0], [0.79, 14.08, 0.0], [2.38, 15.91, 1.28], [2.38, 12.69, 1.63], [2.38, 12.69, 25.01], [2.38, 15.91, 25.35], [0.79, 1.62, 2.25], [-0.79, 6.51, 3.0], [2.38, 3.42, 3.5], [2.38, 0.33, 4.21], [0.79, 5.27, 4.79], [0.79, 2.18, 5.39], [-0.79, 7.14, 6.04], [-0.79, 4.04, 6.65], [2.38, 0.94, 7.27], [0.79, 5.9, 7.91], [0.79, 2.81, 8.51], [-0.8, 7.75, 9.1], [-0.79, 4.66, 9.8], [2.38, 1.57, 10.31], [0.78, 6.46, 11.03], [0.79, 3.47, 11.69], [0.78, 0.24, 12.03], [-0.8, 5.3, 13.32], [2.38, 2.06, 13.32], [0.79, 0.24, 14.6], [0.8, 3.47, 14.95], [0.79, 6.46, 15.61], [2.38, 1.57, 16.32], [-0.79, 4.66, 16.83], [-0.79, 7.75, 17.54], [0.8, 2.81, 18.12], [0.79, 5.89, 18.73], [2.38, 0.94, 19.37], [-0.79, 4.04, 19.98], [-0.79, 7.14, 20.6], [0.79, 2.18, 21.24], [0.79, 5.27, 21.85], [2.38, 0.33, 22.43], [2.38, 3.42, 23.13], [-0.79, 6.51, 23.64], [0.79, 1.62, 24.39], [-0.79, 9.7, 2.25], [-2.38, 14.59, 3.0], [0.79, 11.5, 3.5], [0.79, 8.41, 4.21], [-0.79, 13.35, 4.79], [-0.79, 10.26, 5.39], [-2.38, 15.22, 6.04], [-2.38, 12.12, 6.65], [0.79, 9.02, 7.26], [-0.79, 13.97, 7.91], [-0.8, 10.89, 8.51], [-2.38, 15.83, 9.09], [-2.38, 12.74, 9.8], [0.79, 9.66, 10.3], [-0.78, 14.54, 11.03], [-0.79, 11.55, 11.69], [-0.79, 8.32, 12.03], [-2.38, 13.32, 13.32], [0.79, 10.15, 13.32], [-0.79, 8.32, 14.6], [-0.79, 11.55, 14.95], [-0.78, 14.54, 15.61], [0.79, 9.66, 16.33], [-2.38, 12.74, 16.84], [-2.37, 15.83, 17.55], [-0.79, 10.89, 18.12], [-0.79, 13.97, 18.73], [0.79, 9.02, 19.37], [-2.38, 12.12, 19.98], [-2.38, 15.22, 20.6], [-0.79, 10.26, 21.24], [-0.79, 13.35, 21.85], [0.79, 8.41, 22.43], [0.79, 11.5, 23.13], [-2.38, 14.59, 23.64], [-0.79, 9.7, 24.39], [2.38, 9.7, 2.25], [0.79, 14.59, 3.0], [3.96, 11.5, 3.5], [3.96, 8.41, 4.21], [2.38, 13.35, 4.79], [2.38, 10.26, 5.39], [0.79, 15.22, 6.04], [0.79, 12.12, 6.65], [3.96, 9.02, 7.26], [2.38, 13.98, 7.91], [2.38, 10.89, 8.51], [0.79, 15.83, 9.1], [0.79, 12.74, 9.8], [3.96, 9.66, 10.3], [2.38, 14.54, 11.06], [2.38, 11.55, 11.69], [2.38, 8.35, 11.99], [0.8, 13.38, 13.32], [3.96, 10.15, 13.32], [2.38, 8.35, 14.64], [2.38, 11.55, 14.95], [2.38, 14.54, 15.58], [3.97, 9.66, 16.33], [0.8, 12.74, 16.83], [0.8, 15.83, 17.54], [2.38, 10.89, 18.12], [2.38, 13.98, 18.73], [3.96, 9.02, 19.37], [0.79, 12.12, 19.98], [0.79, 15.22, 20.6], [2.38, 10.26, 21.24], [2.38, 13.35, 21.85], [3.96, 8.41, 22.43], [3.96, 11.5, 23.13], [0.79, 14.59, 23.64], [2.38, 9.7, 24.39], [2.38, 7.1, 13.32]]}, "run_times": ["search for forms and paths on the learned potential PET-MAD, 14 runs (126 to 129 atoms): 1 to 263 s each on 8 vCPUs (AMD EPYC, AMD EPYC 9755, Intel Xeon).", "search for forms and paths on the learned potential PET-MAD, 2 runs (126 to 127 atoms): 23 to 3,133 s each on 16 vCPUs (AMD EPYC 9755).", "force constants on the learned potential PET-MAD, from which DFT's optimiser starts, 13 runs (126 to 127 atoms): 38 to 127 s each on 8 vCPUs (AMD EPYC 9755).", "r²SCAN relaxations of forms, paths and saddles in the DFT code, 18 runs (126 to 127 atoms): 9 to 175 s each on one H100.", "r²SCAN single point, with a search for lower electronic states, in the DFT code, 19 runs (126 to 129 atoms): 36 to 81 s each on one H100.", "PBEsol stresses of the perfect crystal, for its lattice, in the DFT code (1 atoms): 4 s on 16 vCPUs (AMD EPYC).", "PBEsol single point, with a search for lower electronic states, in the DFT code, 8 runs (126 to 127 atoms): 26 to 36 s each on one H100.", "RPBE stresses of the perfect crystal, for its lattice, in the DFT code (1 atoms): 5 s on 16 vCPUs (AMD EPYC).", "RPBE single point, with a search for lower electronic states, in the DFT code, 8 runs (126 to 127 atoms): 25 to 37 s each on one H100.", "r²SCAN relaxations of forms, paths and saddles in the DFT code, 3 runs (128 to 129 atoms): 517 to 1,057 s each on 8 vCPUs (AMD EPYC 9755).", "PBEsol single point, with a search for lower electronic states, in the DFT code, 4 runs (128 to 129 atoms): 151 to 413 s each on 16 vCPUs (Intel Xeon).", "RPBE single point, with a search for lower electronic states, in the DFT code, 4 runs (128 to 129 atoms): 161 to 369 s each on 16 vCPUs (AMD EPYC, Intel Xeon).", "r²SCAN single point, with a search for lower electronic states, in the DFT code (128 atoms): 710 s on 16 vCPUs (Intel Xeon)."]}